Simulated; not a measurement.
{"formula": "KNiOs2O8", "space_group": "C2/m", "property": "relaxed structure and formation energy", "method": {"name": "r²SCAN+U (U = 2.4 eV on Ni)", "program": "dft", "known_error": "On oxides and halides with a U in our tests, it missed measured formation enthalpies by 0.03 eV per atom and volumes by 1% on average. Its competing phases and elements may have used any of our builds. Put on one zero, their energies agreed within 0.13 meV per atom in nine of ten, but about one magnetic run in fifty ended in another state."}, "notes": ["A learned potential took the relaxation's first steps, and DFT finished it. No distortion of lower symmetry was looked for, except any that an order of spins or orbitals brings, so the crystal may be unstable against one.", "The values with spin–orbit coupling rest on a further run, with no atom moved and the spins started along c. All the others leave it out.", "The hull is built from a list of measured and predicted phases of these elements, in the same method. Most of those were relaxed by a learned potential and then loosely by DFT, which in a few left the potential's cell as it was.", "The energies of the metals with a U, and of O₂, F₂ and Cl₂, each have a shift that is fitted to measured formation enthalpies.", "A label such as O1 counts that element's sites, in the structure's order.", "The formation energy is relative to bcc K, Ni's fitted energy, hcp Os and O₂'s fitted energy.", "Our list of phases has no other structure of this formula, so none was compared.", "The magnetic orders were compared without spin–orbit coupling, which is strong on Os, and can change which is lowest.", "r²SCAN+U can choose the wrong magnetic order, or give one to a crystal that really has none."], "caution": "Some of these results are doubtful; see the notes after them.", "values": {"formation_energy_eV_per_atom": -1.267, "energy_above_hull_meV_per_atom": 97, "band_gap_eV": 0.0, "states_at_fermi_level_per_eV_per_atom": 0.15, "unenhanced_sommerfeld_coefficient_mJ_per_K2_per_mol_of_atoms": 0.34, "density_g_per_cm3": 6.12, "volume_Å3_per_atom": 13.7, "magnetic_order": "antiferromagnetic", "kind_of_order_is_decided_in_this_method": true, "net_moment_μB_per_formula_unit": 0.0, "formation_energy_with_spin_orbit_eV_per_atom": -1.267, "band_gap_with_spin_orbit_eV": 0.0, "states_at_fermi_level_with_spin_orbit_per_eV_per_atom": 0.18, "dimensions_of_bonding": 3, "is_polar": false, "nearest_neighbours_Å": {"Os–O": 1.76, "Ni–O": 1.95, "K–O": 2.63}, "neighbours": {"K": "10 O (4 at 2.63, 2 at 2.90 and 4 at 3.30 Å) [2 more O at 3.65 Å]", "Ni": "6 O (2 at 1.95 and 4 at 2.10 Å) [NiO₆ octahedron, angles 85 to 95°]", "Os": "5 O (4 at 1.76 to 1.81 and 1 at 2.22 Å) [distorted OsO₅ trigonal bipyramid]", "O1": "1 Os at 1.79 Å and 1 Ni at 1.95 Å (Os–O–Ni 135°)", "O2": "2 Os at 1.81 and 2.22 Å (108° apart) and 3 K (1 at 2.90 and 2 at 3.30 Å)", "O3": "1 Os at 1.76 Å, 1 Ni at 2.10 Å (Os–O–Ni 142°) and 1 K at 2.63 Å"}, "shortest_distances_of_other_pairs_Å": {"Os–Os": 3.26, "Ni–Os": 3.45, "K–Os": 3.48, "K–Ni": 3.51}, "lowest_mixture_of_other_formulas": [{"formula": "KOsO4", "space_group": "I4_1/a", "share_of_atoms": 0.5, "formation_energy_eV_per_atom": -1.503, "structure_is_by_analogy": true}, {"formula": "NiOsO4", "space_group": "Cmmm", "share_of_atoms": 0.5, "formation_energy_eV_per_atom": -1.225, "structure_is_by_analogy": true}], "energy_above_that_mixture_meV_per_atom": 97}, "structure": {"cell": {"a": 8.074, "b": 6.146, "c": 7.015, "beta": 109.18}, "sites": [["K", "2a", 0, 0, 0], ["Ni", "2c", 0, 0, 0.5], ["Os", "4i", 0.4454, 0, 0.7546], ["O", "4i", 0.2499, 0, 0.5383], ["O", "4i", 0.3424, 0, 0.9486], ["O", "8j", 0.0362, 0.2509, 0.713]], "relaxed_in": "r²SCAN+U (U = 2.4 eV on Ni)", "before_relaxation": {"source": "a calculated one from the Alexandria database", "space_group": "C2/m", "cell": {"a": 8.355, "b": 6.272, "c": 7.178, "beta": 110.89}, "sites": [["K", "2a", 0, 0, 0], ["Ni", "2c", 0, 0, 0.5], ["Os", "4i", 0.4468, 0, 0.7558], ["O", "4i", 0.2451, 0, 0.5439], ["O", "4i", 0.348, 0, 0.9467], ["O", "8j", 0.0341, 0.2527, 0.7146]]}}, "notes_on_the_results": {"notes": ["The states at the Fermi level are averaged over about 0.1 eV. Its bands overlap so little that this average may be what gives it most of them, so they and the Sommerfeld coefficient are only rough.", "Through its 6 O, Ni shares corners with 6 Os. Through its 5 O, Os shares an edge with 1 Os, and corners with 3 Ni. That count leaves out K.", "Occupations of the d shells' natural orbitals, out of 1 for each spin, with U = 2.4 eV on Ni: Ni, majority 0.99 × 3, 0.98, 0.97 and minority 0.99 × 2, 0.98, 0.21, 0.14.", "The electrons with a U may settle in several states, and this is the lowest that a search found in this cell.", "Any gap is under 0.05 eV, as the valence and conduction bands touch or nearly do. They are at most 0.01 eV apart.", "With spin–orbit coupling any gap is at most 0.01 eV.", "The crystal comes out as a metal with its U, which suits insulators: a U favours moments, and an order of charges or orbitals that would open a gap can be missed."]}, "run_times": {"relaxation_and_ground_state": ["The learned potential PET-OMat, first guess at the structure, which DFT may not use (12 atoms): 11 s on 4 vCPUs (AMD EPYC).", "r²SCAN+U single point, 8 runs: from 9 s (12 atoms, 128 k-points, light settings) to 32 s (12 atoms, 128 k-points, spin-polarised, light settings) on 4 vCPUs (Intel Xeon), summing to 2.3 min.", "r²SCAN+U single point, 13 runs (spin-polarised): from 9 s (24 atoms, 64 k-points, light settings) to 38 s (12 atoms, 576 k-points) on 16 vCPUs, summing to 4.3 min.", "r²SCAN+U search for the lowest filling of the orbitals, 2 runs (spin-polarised, light settings): 18 s (24 atoms, 9 k-points) and 2.1 min (12 atoms, 16 k-points) on 4 vCPUs (Intel Xeon).", "r²SCAN+U relaxation, 5 runs (spin-polarised): from 18 s (12 atoms, 245 k-points, 8 steps) to 91 s (12 atoms, 240 k-points, 11 steps) on 16 vCPUs, summing to 3.3 min.", "r²SCAN+U single point with band energies, 3 runs (24 atoms, 120 k-points, spin-polarised): from 19 s (bands at 19 k-points) to 1.8 min (bands at 217 k-points) on 16 vCPUs (Intel Xeon), summing to 2.5 min.", "r²SCAN+U single point with density of states (24 atoms, 64 k-points, 512-point k-mesh for the density of states, spin-polarised): 36 s on 16 vCPUs (Intel Xeon).", "r²SCAN+U+SOC single point with density of states (24 atoms, 64 k-points, 512-point k-mesh for the density of states): 15 min on 16 vCPUs (Intel Xeon).", "r²SCAN+U+SOC single point with band energies (24 atoms, 64 k-points, bands at 12 k-points): 80 s on 16 vCPUs (Intel Xeon).", "Together these used 7.6 vCPU-hours."]}}